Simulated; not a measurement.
{"formula": "BaCu2(PO4)2·H2O", "space_group": "P2_12_12_1", "property": "refractive index and optical absorption", "method": {"name": "r²SCAN by independent particles, moved to HSE06's gap, without excitons, local fields, phonons or spin–orbit coupling", "program": "dft", "known_error": "We have no test on magnets, and in our tests on 54 other crystals with direct gaps over 1.2 eV, it missed the refractive index measured below the gap by 3% on average."}, "notes": ["The onsets share the error of HSE06's gap. In our tests on nine magnetic oxides of copper, HSE06's gap was always wider than the measured one, by 1.4 eV on average.", "The remaining notes are on the crystal's structure and ground state.", "r²SCAN can choose the wrong magnetic order, or give one to a crystal that really has none."], "caution": "Some of these results are doubtful; see the notes after them.", "structure": {"cell": {"a": 5.159, "b": 9.74, "c": 14.649}, "sites": [["Ba", "4a", 0.005, 0.0219, 0.4643], ["Cu", "4a", 0.0202, 0.7523, 0.2601], ["Cu", "4a", 0.1006, 0.9872, 0.7195], ["H", "4a", 0.016, 0.0817, 0.0863], ["H", "4a", 0.1391, 0.4811, 0.3524], ["P", "4a", 0.0139, 0.7761, 0.8663], ["P", "4a", 0.0197, 0.6975, 0.6233], ["O", "4a", 0.0093, 0.354, 0.8757], ["O", "4a", 0.0139, 0.0397, 0.1472], ["O", "4a", 0.0249, 0.1362, 0.9702], ["O", "4a", 0.0509, 0.8232, 0.9633], ["O", "4a", 0.0576, 0.6192, 0.8602], ["O", "4a", 0.1912, 0.1341, 0.8093], ["O", "4a", 0.2107, 0.3467, 0.1593], ["O", "4a", 0.2246, 0.8452, 0.8024], ["O", "4a", 0.245, 0.6794, 0.1686]], "relaxed_in": "r²SCAN", "starting_structure": "a measured one from the Crystallography Open Database"}, "values": {"refractive_index_at_long_wavelengths": 1.73, "electronic_permittivity": 2.98, "refractive_index_at_589_nm": 1.76, "refractive_index_at_589_nm_by_polarisation": {"along a": 1.75, "along b": 1.76, "along c": 1.75}, "birefringence_at_long_wavelengths": 0.009, "birefringence_at_589_nm": 0.01, "abbe_number": 31, "onset_of_direct_absorption_at_1_per_μm_eV": 4.07, "onset_above_band_gap_eV": 0.07, "onset_of_direct_absorption_at_10_per_μm_eV": 4.18, "direct_absorption_at_589_nm_per_μm": 0, "efficiency_of_an_ideal_solar_cell_0.5_μm_thick_by_direct_absorption_percent": 0.0}, "ground_state": {"method": "r²SCAN", "program": "dft", "energy_above_hull_meV_per_atom": 0, "magnetic_order": "antiferromagnetic"}, "notes_on_the_results": {"notes": ["Every transition is moved up by 2.26 eV, which makes the least direct gap 4.02 eV, as in HSE06. The band gap in HSE06 is 3.99 eV, and without phonons nothing is absorbed between the two.", "The transition across r²SCAN's least direct gap is weak: its Kane energy 2|p|²/m is 0.02 eV, as a mean over polarisations (0.03 along a, 0.03 along b and 0.00 along c). Several states lie at each end, and the Kane energy is summed over those at one end. No transition at that point up to 3.0 eV higher has a mean Kane energy of 1 eV.", "The polarisations' onsets lie close together: their spread, from where one reaches 1 per μm to where all do, is 0.06 eV.", "Up to 11 eV, the mean ε₂, smoothed by 0.1 eV, has peaks of 1.4 at 4.3 eV, 1.9 at 5.2 eV, 0.47 at 7.5 eV and 0.51 at 8.4 eV.", "The shift exceeds the gap that it corrects, so the strength of the absorption near the edge is uncertain. Where that absorption is strong, the index is uncertain too, even at long wavelengths. In a magnet one shift for all transitions is crude, and those within an ion's own shell, which colour many such crystals, are missing.", "The remaining notes are on the crystal's structure and ground state.", "Without a U, the gap in r²SCAN of a compound with moments on an open d shell can be several times too narrow."]}, "run_times": {"this_property": ["HSE06 single point with band energies (128 atoms, 4 k-points, bands at 1 k-point, spin-polarised): 2.5 min on 32 vCPUs (AMD EPYC).", "r²SCAN single point with independent-particle optics (128 atoms, 36 k-points, 831 bands, k·p interpolation between the k-points, spin-polarised): 9.7 min on 32 vCPUs (AMD EPYC).", "r²SCAN single point with independent-particle optics (128 atoms, 36 k-points, 1 k-point for the optics, 210 empty bands, spin-polarised): 15 min on 16 vCPUs (AMD EPYC).", "Together these used 10 vCPU-hours."]}}